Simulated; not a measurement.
{"formula": "Lu2Ge2O7", "space_group": "P-1", "property": "refractive index and optical absorption", "method": {"name": "r²SCAN by independent particles, moved to HSE06's gap, without excitons, local fields, phonons or spin–orbit coupling", "program": "dft", "known_error": "In our tests on 54 crystals with direct gaps over 1.2 eV, it missed the refractive index measured below the gap by 3% on average, while Abbe numbers were about a quarter too high, and absorption near the edge was often only half the measured."}, "notes": ["r²SCAN puts lutetium's filled 4f level too high, so it may form the valence top here or mix into it, where a real crystal's doesn't.", "The remaining notes are on the crystal's structure and ground state.", "The gap in r²SCAN is typically 20 to 30% too narrow, by our tests."], "values": {"refractive_index_at_long_wavelengths": 1.87, "electronic_permittivity": 3.48, "refractive_index_at_589_nm": 1.89, "refractive_index_at_589_nm_by_polarisation": {"at 34° from a": 1.86, "at 37° from c": 1.89, "at 45° from b": 1.92}, "birefringence_at_long_wavelengths": 0.053, "birefringence_at_589_nm": 0.055, "abbe_number": 53, "onset_of_direct_absorption_at_1_per_μm_eV": 5.51, "onset_above_band_gap_eV": 0.2, "onset_of_direct_absorption_at_10_per_μm_eV": 6.69, "direct_absorption_at_589_nm_per_μm": 0, "efficiency_of_an_ideal_solar_cell_0.5_μm_thick_by_direct_absorption_percent": 0.0}, "structure": {"cell": {"a": 6.583, "b": 6.795, "c": 6.824, "alpha": 83.87, "beta": 63.16, "gamma": 82.19}, "sites": [["Lu", "2i", 0.2313, 0.4462, 0.2434], ["Lu", "2i", 0.2447, 0.8444, 0.8366], ["Ge", "2i", 0.2302, 0.9387, 0.3514], ["Ge", "2i", 0.298, 0.3336, 0.7299], ["O", "2i", 0.0385, 0.9008, 0.6403], ["O", "2i", 0.1369, 0.1613, 0.9271], ["O", "2i", 0.1435, 0.4632, 0.5959], ["O", "2i", 0.2555, 0.7657, 0.1692], ["O", "2i", 0.3516, 0.5114, 0.87], ["O", "2i", 0.3921, 0.1442, 0.2453], ["O", "2i", 0.4481, 0.7937, 0.4518]], "relaxed_in": "r²SCAN", "starting_structure": "a calculated one from the Open Quantum Materials Database"}, "ground_state": {"method": "r²SCAN", "program": "dft", "energy_above_hull_meV_per_atom": 46, "magnetic_order": "none"}, "notes_on_the_results": {"notes": ["Every transition is moved up by 1.16 eV, which makes the least direct gap 5.42 eV, as in HSE06. The band gap in HSE06 is 5.31 eV, and without phonons nothing is absorbed between the two.", "The transition across r²SCAN's least direct gap, at Γ, is allowed: its Kane energy 2|p|²/m is 1.73 eV, as a mean over polarisations. Another strong transition lies only 0.13 eV higher, and isn't counted.", "Some polarisation reaches 1 per μm at 5.43 eV, and at 5.89 eV all of them do, a spread of 0.46 eV. The first polarisation lies at 7° from a and the last at 15° from b, 90° apart.", "Up to 12 eV, the mean ε₂, smoothed by 0.1 eV, has a peak of 4.5 at 9.1 eV.", "The onsets share the error of HSE06's gap. In our tests on crystals other than halides to which it gave 4 to 6 eV, HSE06 missed 14 measured band gaps by 0.4 eV on average, nearly always too narrow, and 28 edges of absorption by as much, either way.", "The remaining notes are on the crystal's structure and ground state.", "The crystal's relaxation began in space group P1 with 22 atoms in the primitive cell, and ended within 0.03 Å of the higher symmetry of space group P-1.", "The crystal lies 46 meV per atom above another structure of this formula, one built by analogy with a form of Ho₂Ge₂O₇, in space group Fd-3m.", "Another structure of this formula, a measured one (COD 1563634) in space group P4_12_12, lies 28 meV per atom below the crystal."]}, "run_times": {"this_property": ["HSE06 single point with band energies (22 atoms, 3×3×3 k-mesh, bands at 8 k-points): 33 s on 16 vCPUs (AMD EPYC).", "r²SCAN single point with independent-particle optics (22 atoms, 64 k-points, 201 bands, k·p interpolation between the k-points): 45 s on 16 vCPUs (AMD EPYC).", "r²SCAN single point with independent-particle optics (22 atoms, 64 k-points, 1 k-point for the optics, 57 empty bands): 22 s on 16 vCPUs (AMD EPYC).", "Together these used 27 vCPU-minutes."]}}